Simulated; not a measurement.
{"reaction": "TiEt4 + NH3 → TiEt3(NH2) + C2H6", "what": "Exchange of Et in tetraethyltitanium with NH3, in the gas", "ligands": {"Et": "ethyl", "NH2": "amido"}, "about": "Each species is calculated as one uncharged molecule in vacuum, in its lowest form found, whatever its form in a real solid, liquid or vapour. Molecules are chosen to fill series, and some have never been made.", "series": ["Exchange of Et in MEt4 with NH3, in the gas", "Exchange of X in TiX4 with NH3, in the gas", "Exchange of Et in TiEt4 with a co-reactant, in the gas"], "method": {"program": "The DFT code, in Gaussian basis sets, with all electrons and scalar relativity (X2C).", "structures": "Shapes, conformers and spins were searched with the learned potential OrbMol-v2. The lowest few of each spin were then relaxed in PBE0-D3(BJ), which also gave the harmonic vibrations. That used x2c-TZVPPall on C and H, and the energies' basis on other atoms.", "energies": "Single points on those structures, each with a search for lower electronic states, in x2c-TZVPPall (quadruple zeta from K on) with added diffuse functions, and with no counterpoise correction. Open shells are unrestricted, and so is a singlet where that lowers it. Each species has the spin that is lowest in ωB97M-V, which is the main method. ωB97M(2) is a double hybrid.", "CCSD(T)": "On restricted Hartree–Fock orbitals, in x2c-TZVPPall, plus MP2's change on going to x2c-QZVPPall with added diffuse functions. Hf to Hg instead have cc-pwCVTZ-PP and cc-pwCVQZ-PP, with core potentials. The valence is correlated, with any shells just under it, and the rest is frozen. It isn't extrapolated to a complete basis.", "thermal_terms": "An ideal gas at 1 bar, of rigid rotors with PBE0-D3(BJ)'s unscaled harmonic vibrations. The entropy of modes under about 100 cm⁻¹ is damped by Grimme's formula. Only one conformer counts, so entropies and free energies of floppy molecules are rough. All the methods share these terms, and the spin–orbit shift.", "charges_and_bond_orders": "Intrinsic charges and spin populations come from the DFT code's own form of intrinsic atomic orbitals, and bond orders are Wiberg–Mayer indices in similar orbitals.", "spin_orbit_coupling": "Only degenerate radicals' first-order lowering is counted, from their PBE0 orbitals, or for a free atom from the DFT code's built-in PBE atom."}, "check_against_measurements": "This reaction counts as unchecked, as the check had too few cases like it. On 30 measured exchange enthalpies (nearly all the mean, per ligand, of replacing all of a centre's halides, methyls or hydrides with HF or water), ωB97M-V is off by a mean of 5 kJ/mol (11%), and passes the marks that were set beforehand.", "check_of_the_search": "Of 139 random reactions that were searched again, with 2.5 times the effort and other random starts, 0 of 263 species and 2 of 32 saddles came out over 4 kJ/mol lower. The largest fall in a barrier was 41 kJ/mol (13%). The reaction enthalpies moved by a mean of 0.1 kJ/mol (0.04%). That leaves out 1 whose repeat hadn't ended.", "products_less_reactants": {"enthalpy_at_298_K_kJ_per_mol": {"ωB97M-V": -115.0, "PBE0-D3(BJ)": -112.4, "r²SCAN-D4": -116.3, "ωB97M(2)": -119.1, "CCSD(T)": -117.9}, "agreement": "The 5 values agree on its sign. They span 7 kJ/mol, or 6% of ωB97M-V's.", "its_parts_kJ_per_mol": {"ωB97M-V electronic energy": -116.2, "spin–orbit shift": 0.0, "PBE0-D3(BJ) zero-point energy": 4.0, "heating to 298 K": -2.8}, "PBE0-D3(BJ)_entropy_at_298_K_J_per_mol_K": -3, "ωB97M-V_Gibbs_energy_at_1_bar_kJ_per_mol": {"298 K": -114, "500 K": -115, "700 K": -116}, "D3(BJ)_dispersion's_part_of_PBE0's_value_kJ_per_mol": 6.6}, "barrier": {"path": "One step, in the reactant's spin, in which one molecule of the co-reactant binds to the centre, and passes a hydrogen to the leaving ligand's donor atom. No other mechanism was searched, and one may be faster. Any complex of the two reactants isn't calculated here. Where a Lewis acid meets a base such as NH3 or H2O, the barrier from their complex can be higher by 100 kJ/mol or more.", "search": "It's the lowest found in 40 tries with the learned potential OrbMol-v2, refined in PBE0-D3(BJ). Only the potential's own saddle, which lies close by, was followed downhill to both sides.", "check_against_measurements": "This kind of step is unchecked, as the check had no such case. A check on 9 measured activation energies (of β-hydride elimination from alkyls of B, Al and Ga, and of the decay of SiH4, Si2H6 and GeH4) missed its marks, as only 5 gave a saddle in PBE0. With ωB97M-V added for such saddles, 9 of the same cases give one, and ωB97M-V is off by a mean of 10 kJ/mol (6.3%), and most on Si2H6, whose saddle lies under its products. Its changes between like molecules are 83% off, and too few are clear for a verdict.", "from_the_separate_reactants_to_the_saddle_without_tunnelling": {"enthalpy_at_298_K_kJ_per_mol": {"ωB97M-V": 47.8, "PBE0-D3(BJ)": 37.0, "r²SCAN-D4": 34.4, "ωB97M(2)": 42.4, "CCSD(T)": 39.4}, "agreement": "The 5 values agree on its sign. They span 13 kJ/mol, or 28% of ωB97M-V's.", "its_parts_kJ_per_mol": {"ωB97M-V electronic energy": 53.2, "spin–orbit shift": 0.0, "PBE0-D3(BJ) zero-point energy": 1.4, "heating to 298 K": -6.8}, "PBE0-D3(BJ)_entropy_at_298_K_J_per_mol_K": -182, "ωB97M-V_Gibbs_energy_at_1_bar_kJ_per_mol": {"298 K": 102, "500 K": 137, "700 K": 171}, "D3(BJ)_dispersion's_part_of_PBE0's_value_kJ_per_mol": -13.3}, "saddle_in_PBE0-D3(BJ)": {"imaginary_wavenumber_cm⁻¹": 1338, "breaking": [{"bond": "N–H", "length_Å": 1.274, "order": 0.45}, {"bond": "Ti–C", "length_Å": 2.373, "order": 0.36}], "forming": [{"bond": "C–H", "length_Å": 1.442, "order": 0.38}, {"bond": "Ti–N", "length_Å": 2.094, "order": 0.51}], "moving_hydrogen's_intrinsic_charge_e": 0.25, "centre's_intrinsic_charge_e": 1.4, "atoms_Å": "Ti 0.000 0.000 0.000; C -2.891 1.366 1.668; C -2.184 0.260 0.890; H -2.194 1.915 2.308; H -3.346 2.097 0.994; H -3.685 0.981 2.312; H -2.893 -0.308 0.285; H -1.752 -0.455 1.607; C 1.136 0.765 2.652; C 1.241 -0.349 1.618; H 1.752 0.577 3.537; H 1.459 1.726 2.243; H 0.110 0.894 3.010; H 0.961 -1.322 2.043; H 2.264 -0.449 1.235; C 2.051 -1.034 -2.140; C 1.213 0.155 -1.705; H 1.432 -1.821 -2.576; H 2.803 -0.764 -2.890; H 2.592 -1.483 -1.301; H 1.861 0.978 -1.363; H 0.632 0.558 -2.543; C -1.551 -1.782 -2.007; C -0.749 -1.806 -0.720; H -1.925 -2.771 -2.291; H -2.423 -1.127 -1.924; H -0.951 -1.413 -2.843; H 0.148 -2.431 -0.823; H -1.337 -2.232 0.103; N -0.572 1.979 -0.378; H -1.496 1.224 0.069; H -0.484 2.747 0.270; H -0.571 2.324 -1.326"}}, "rates": {"method": "Transition-state theory for this one path, with no tunnelling or recrossing, for a free precursor molecule in 100 Pa of the co-reactant. It's capped where the step or its reverse would outrun the collisions of hard spheres 5 Å across. Where the two bind by over about 90 kJ/mol, most of the precursor can be held as their complex, and reacts more slowly than this. It's the forward rate alone, in the high-pressure limit, so a small molecule at a reactor's pressure can be far slower, and a surface far faster. The rates aren't checked against measurements, and an error of 10 kJ/mol changes one 8-fold at 300 °C. The methods share their entropies, whose error can be tenfold too, and isn't in the spread.", "200 °C": {"log10_of_the_rate_per_s": {"ωB97M-V": -4.7, "PBE0-D3(BJ)": -3.5, "r²SCAN-D4": -3.2, "ωB97M(2)": -4.1, "CCSD(T)": -3.7}, "spread_across_methods_in_powers_of_ten": 1.5, "in_ωB97M-V": {"set_by": "the saddle", "ΔH_kJ_per_mol": 48, "log10_of_the_prefactor_of_exp(−ΔH/RT)_per_s": 0.7}}, "300 °C": {"log10_of_the_rate_per_s": {"ωB97M-V": -3.6, "PBE0-D3(BJ)": -2.6, "r²SCAN-D4": -2.4, "ωB97M(2)": -3.1, "CCSD(T)": -2.8}, "spread_across_methods_in_powers_of_ten": 1.2, "in_ωB97M-V": {"set_by": "the saddle", "ΔH_kJ_per_mol": 49, "log10_of_the_prefactor_of_exp(−ΔH/RT)_per_s": 0.9}}, "400 °C": {"log10_of_the_rate_per_s": {"ωB97M-V": -2.8, "PBE0-D3(BJ)": -2.0, "r²SCAN-D4": -1.8, "ωB97M(2)": -2.4, "CCSD(T)": -2.1}, "spread_across_methods_in_powers_of_ten": 1.0, "in_ωB97M-V": {"set_by": "the saddle", "ΔH_kJ_per_mol": 50, "log10_of_the_prefactor_of_exp(−ΔH/RT)_per_s": 1.1}}}, "species": [{"species": "TiEt4", "name": "tetraethyltitanium", "formula": "C8H20Ti", "spin": "singlet", "starts_relaxed": {"by the learned potential": 44, "by DFT, until clearly higher": 3}, "in_PBE0-D3(BJ)": {"bonds_to_the_centre": [{"ligand": "Et", "count": 4, "distances_Å": {"Ti–C": 2.074}, "bond_order": 0.85, "relaxed_force_constant_N_per_m": 188, "ligand's_intrinsic_charge_e": -0.35}], "angles_degrees": {"C–Ti–C": [108, 109, 110, 111]}, "centre's_charge_e": {"intrinsic": 1.41, "Bader": 1.92}, "dipole_moment_D": 0.06, "highest_filled_level_eV": -6.84, "orbital_gap_eV": 5.69, "zero_point_energy_kJ_per_mol": 663.8, "entropy_at_298_K_J_per_mol_K": 551, "strongest_harmonic_infrared_bands_[cm⁻¹,km/mol]": [[528, 105], [546, 100], [3021, 166], [3077, 104], [3100, 116]], "atoms_Å": "Ti 0.000 0.000 0.000; C -2.695 0.657 1.083; C -1.793 1.038 -0.086; H -2.999 -0.392 1.031; H -2.194 0.798 2.046; H -3.613 1.253 1.118; H -1.538 2.105 -0.060; H -2.282 0.848 -1.049; C 0.884 2.092 2.019; C 1.055 0.619 1.672; H 1.508 2.400 2.864; H 1.153 2.738 1.178; H -0.150 2.327 2.284; H 0.756 -0.029 2.507; H 2.107 0.383 1.454; C 1.745 1.785 -1.702; C 1.115 0.398 -1.700; H 2.475 1.896 -0.896; H 2.267 2.009 -2.638; H 0.996 2.570 -1.566; H 0.414 0.280 -2.539; H 1.871 -0.389 -1.809; C -1.246 -2.466 -1.129; C -0.425 -2.028 0.079; H -1.478 -3.535 -1.115; H -2.202 -1.936 -1.182; H -0.719 -2.270 -2.067; H 0.526 -2.573 0.134; H -0.959 -2.224 1.018"}}, {"species": "NH3", "name": "ammonia", "formula": "H3N", "smiles": "N", "spin": "singlet"}, {"species": "TiEt3(NH2)", "name": "amidotriethyltitanium", "formula": "C6H17NTi", "spin": "singlet", "starts_relaxed": {"by the learned potential": 32, "by DFT, until clearly higher": 3}, "in_PBE0-D3(BJ)": {"bonds_to_the_centre": [{"ligand": "Et", "count": 3, "distances_Å": {"Ti–C": 2.075}, "bond_order": 0.84, "relaxed_force_constant_N_per_m": 184, "ligand's_intrinsic_charge_e": -0.36}, {"ligand": "NH2", "count": 1, "distances_Å": {"Ti–N": 1.886}, "bond_order": 1.07, "relaxed_force_constant_N_per_m": 323, "ligand's_intrinsic_charge_e": -0.34}], "angles_degrees": {"C–Ti–C": [106, 107, 111], "C–Ti–N": [108, 111, 113]}, "centre's_charge_e": {"intrinsic": 1.41, "Bader": 1.99}, "dipole_moment_D": 0.98, "highest_filled_level_eV": -6.73, "orbital_gap_eV": 5.58, "zero_point_energy_kJ_per_mol": 562.2, "entropy_at_298_K_J_per_mol_K": 513, "strongest_harmonic_infrared_bands_[cm⁻¹,km/mol]": [[399, 102], [540, 116], [570, 113], [699, 165], [3022, 138]], "atoms_Å": "Ti 0.000 0.000 0.000; C 0.197 -1.268 -2.762; C -0.411 -0.079 -2.032; H 1.287 -1.208 -2.770; H -0.071 -2.217 -2.288; H -0.132 -1.335 -3.805; H -1.510 -0.104 -2.079; H -0.095 0.869 -2.484; C -2.183 -2.132 0.213; C -0.854 -1.705 0.822; H -2.065 -2.444 -0.827; H -2.914 -1.319 0.221; H -2.639 -2.970 0.750; H -0.973 -1.445 1.885; H -0.119 -2.519 0.785; C -2.420 1.654 0.783; C -0.898 1.714 0.749; H -2.778 0.868 1.453; H -2.840 1.449 -0.206; H -2.868 2.592 1.127; H -0.549 2.534 0.107; H -0.484 1.897 1.749; N 1.872 0.003 0.230; H 2.442 0.803 0.471; H 2.464 -0.811 0.143"}}, {"species": "C2H6", "name": "ethane", "formula": "C2H6", "smiles": "CC", "spin": "singlet"}], "run_times": ["search over shapes, conformers and spins, with the learned potential OrbMol-v2, 4 runs (4 to 29 atoms): 11 to 400 s each on 4 vCPUs (AMD EPYC, Intel Xeon).", "PBE0-D3(BJ) relaxations and vibrations, in the DFT code (29 atoms): 149 s on 16 vCPUs (AMD EPYC).", "single points in four functionals, with PBE0's charges and bond orders, in the DFT code, 2 runs (29 to 33 atoms): 77 to 307 s each on 16 vCPUs (AMD EPYC).", "PBE0-D3(BJ) relaxations and vibrations, in the DFT code, 2 runs (4 to 8 atoms): 7 to 12 s each on 4 vCPUs (AMD EPYC).", "single points in four functionals, with PBE0's charges and bond orders, in the DFT code, 2 runs (4 to 8 atoms): 15 to 19 s each on 4 vCPUs (AMD EPYC).", "PBE0-D3(BJ) relaxations and vibrations, in the DFT code (25 atoms): 429 s on 8 vCPUs (AMD EPYC).", "single points in four functionals, with PBE0's charges and bond orders, in the DFT code (25 atoms): 183 s on 8 vCPUs (AMD EPYC).", "CCSD(T) in a triple-zeta basis, and MP2 in a quadruple-zeta one, in the DFT code (29 atoms): 39 s on one H100.", "CCSD(T) in a triple-zeta basis, and MP2 in a quadruple-zeta one, in the DFT code, 2 runs (4 to 8 atoms): 3 to 8 s each on 4 vCPUs (AMD EPYC).", "CCSD(T) in a triple-zeta basis, and MP2 in a quadruple-zeta one, in the DFT code (25 atoms): 520 s on 32 vCPUs (AMD EPYC).", "search for the saddle point, with the learned potential OrbMol-v2 (33 atoms): 1,486 s on 4 vCPUs (AMD EPYC).", "PBE0-D3(BJ) saddle search and vibrations, in the DFT code (33 atoms): 277 s on 16 vCPUs (AMD EPYC).", "CCSD(T) in a triple-zeta basis, and MP2 in a quadruple-zeta one, in the DFT code (33 atoms): 60 s on one H200."]}